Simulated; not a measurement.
{"formula": "K3Bi3SnS8", "space_group": "R-3m", "property": "relaxed structure and formation energy", "method": {"name": "r²SCAN+rVV10", "program": "dft"}, "notes": ["A learned potential took the relaxation's first steps, and DFT finished it. No distortion of lower symmetry was looked for, except any that an order of spins or orbitals brings, so the crystal may be unstable against one.", "The values with spin–orbit coupling rest on a further run, with no atom moved. All the others leave it out. In our tests on four compounds of Pb, formation energies lay 0.12 eV per atom below measured enthalpies on average without the coupling, and 0.03 below with it.", "The hull is built from a list of measured and predicted phases of these elements, in the same method. Most of those were relaxed by a learned potential and then loosely by DFT, which in a few left the potential's cell as it was.", "Without spin–orbit coupling, which lowers free atoms of Tl, Pb, Bi and Po, the cohesive energy is too high.", "A label such as S1 counts that element's sites, in the structure's order.", "Our list of phases has no other structure of this formula, so none was compared."], "caution": "Some of these results are doubtful; see the notes after them.", "structure": {"cell": {"a": 8.027, "c": 22.472}, "sites": [["K", "9d", 0.5, 0, 0.5], ["Bi", "9e", 0.5, 0, 0], ["Sn", "3a", 0, 0, 0], ["S", "6c", 0, 0, 0.262], ["S", "18h", 0.1532, 0.8468, 0.0663]], "relaxed_in": "r²SCAN+rVV10", "before_relaxation": {"source": "a calculated one from the Alexandria database", "space_group": "R-3m", "cell": {"a": 8.124, "c": 22.824}, "sites": [["K", "9d", 0.5, 0, 0.5], ["Bi", "9e", 0.5, 0, 0], ["Sn", "3a", 0, 0, 0], ["S", "6c", 0, 0, 0.263], ["S", "18h", 0.1533, 0.8467, 0.0654]]}}, "values": {"formation_energy_eV_per_atom": -0.854, "energy_above_hull_meV_per_atom": 12, "cohesive_energy_eV_per_atom": 3.42, "band_gap_eV": 1.39, "gap_is_direct": false, "least_direct_gap_eV": 2.0, "density_g_per_cm3": 4.45, "volume_Å3_per_atom": 27.87, "magnetic_order": "none", "formation_energy_with_spin_orbit_eV_per_atom": -0.782, "band_gap_with_spin_orbit_eV": 1.37, "least_direct_gap_with_spin_orbit_eV": 1.9, "dimensions_of_bonding": 3, "is_polar": false, "nearest_neighbours_Å": {"Sn–S": 2.6, "Bi–S": 2.82, "K–S": 3.16}, "neighbours": {"K": "6 S (2 at 3.16 and 4 at 3.17 Å) [KS₆ octahedron, angles 71 to 109°]", "Bi": "6 S (2 at 2.82 and 4 at 2.84 Å) [BiS₆ octahedron, angles 80 to 100°]", "Sn": "6 S at 2.60 Å [SnS₆ octahedron]", "S1": "3 Bi at 2.82 Å and 3 K at 3.16 Å", "S2": "1 Sn at 2.60 Å, 2 Bi at 2.84 Å and 2 K at 3.17 Å"}, "lowest_mixture_of_other_formulas": [{"formula": "KBiS2", "space_group": "R-3m", "share_of_atoms": 0.8, "formation_energy_eV_per_atom": -0.952, "structure_is_from": "the Materials Project"}, {"formula": "SnS2", "space_group": "P-3m1", "share_of_atoms": 0.2, "formation_energy_eV_per_atom": -0.521, "structure_is_from": "the Materials Project"}], "energy_above_that_mixture_meV_per_atom": 12}, "notes_on_the_results": {"notes": ["Through its 6 S, Bi shares edges with 4 Bi and 2 Sn. Through its 6 S, Sn shares edges with 6 Bi. That count leaves out K.", "The formation energy is relative to bcc K, rhombohedral Bi, grey Sn and orthorhombic S₈.", "The relaxed crystal is itself among the listed phases, one from Alexandria.", "No moments survive from a start with parallel spins.", "The band gap is indirect, from a point near k = (0.27, 0.27, 0.24) to Γ. The least direct gap lies at a point near k = (0.15, 0.15, 0). Here k is in the reciprocal axes of the conventional cell.", "Spin–orbit coupling narrows the gap in r²SCAN+rVV10 little, if at all. In our tests on such compounds of Pb, Bi or Po, that gap was typically 20 to 30% narrower than HSE06's, which may itself be too wide."], "on_the_method": {"known_error": "On compounds with a large volume per atom in our tests, it missed measured formation enthalpies by 0.06 eV per atom and volumes by 1.7% on average. Its competing phases and elements may have used any of our builds. Put on one zero, their energies agreed within 0.13 meV per atom in nine of ten, but about one magnetic run in fifty ended in another state."}}, "run_times": {"relaxation_and_ground_state": ["The learned potential PET-MAD, first guess at the structure, which DFT may not use (15 atoms): 14 s on 4 vCPUs (Intel Xeon).", "r²SCAN+rVV10 single point, 3 runs (15 atoms): from 4 s (16 k-points) to 24 s (25 k-points, spin-polarised) on 4 vCPUs (Intel Xeon), summing to 45 s.", "r²SCAN+rVV10 relaxation (15 atoms, 25 k-points, 5 steps): 13 s on 4 vCPUs (Intel Xeon 6975P-C).", "r²SCAN+rVV10 single point with band energies, 3 runs (15 atoms, 25 k-points): from 16 s (bands at 26 k-points) to 27 s (bands at 36 k-points) on 4 vCPUs (Intel Xeon), summing to 66 s.", "r²SCAN+rVV10+SOC single point with band energies (15 atoms, 16 k-points, bands at 11 k-points): 84 s on 4 vCPUs (AMD EPYC 7R43).", "Together these used 15 vCPU-minutes."]}}